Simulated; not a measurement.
{"formula": "Ba2HfIrO6", "space_group": "R-3m", "property": "magnetic moments under pressure", "method": {"name": "r²SCAN, from cells of slightly less and more volume with the shape and atoms relaxed, at 0 K", "program": "dft", "known_error": "In our tests of r²SCAN on three strongly magnetic metals, the net moment's fall with pressure was within 12% of the measured one in two of them, but three times too small in YFe₂, and in 29 crystals whose d ln m/d ln V was 1 or more, another meta-GGA found no magnetic order in half, and typically differed by a factor of two in the rest."}, "notes": ["The values leave out spin–orbit coupling.", "The remaining notes are on the crystal's structure and ground state.", "Without a U, r²SCAN can turn an insulating oxide or halide with moments into a metal.", "The magnetic orders were compared without spin–orbit coupling, which is strong on Ir, and can change which is lowest.", "r²SCAN can give a metal moments that are too large, or that the real one lacks, and can choose the wrong order."], "caution": "Some of these results are doubtful; see the notes after them.", "structure": {"cell": {"a": 5.873, "c": 29.062}, "sites": [["Ba", "6c", 0, 0, 0.1329], ["Ba", "6c", 0, 0, 0.2838], ["Hf", "6c", 0, 0, 0.407], ["Ir", "3a", 0, 0, 0], ["Ir", "3b", 0, 0, 0.5], ["O", "18h", 0.1564, 0.8436, 0.4569], ["O", "18h", 0.1625, 0.8375, 0.0388]], "relaxed_in": "r²SCAN", "starting_structure": "a calculated one from the Alexandria database"}, "values": {"log_moment_slope_with_log_volume": 0.06, "hydrostatic_bulk_modulus_GPa": 134}, "ground_state": {"method": "r²SCAN", "program": "dft", "energy_above_hull_meV_per_atom": 69, "magnetic_order": "ferromagnetic"}, "notes_on_the_results": {"notes": ["With 2% less and more volume (steps of 0.02 in ln V), and the shape and atoms relaxed, in the same magnetic order, the pressure changes by +2.81 and −2.57 GPa, which is a bulk modulus of 134 GPa. Each 1% of volume changes a by 0.36% and c by 0.29%.", "The integral of the spin density's size, which is 0.11 μB per atom, changes by −0.12% when squeezed and by +0.12% when stretched, so d ln m/d ln V is 0.06. The net moment doesn't change.", "Its elastic constants didn't settle whether the structure is mechanically stable, and these results are for it with its symmetry kept.", "The remaining notes are on the crystal's structure and ground state.", "The Ir ions lie on a symmetry axis and, by a rough count from the net moment, may have their d level partly filled. Uniform strains that split it led to no clearly lower state, but no run started from a Jahn–Teller distortion that alternates from ion to ion. So r²SCAN could have missed a gap that needs such a distortion, or an order of the orbitals or charges.", "Spin–orbit coupling takes the ground state's density of states at the Fermi level from 0.34 to 0.26 per eV per atom."]}, "run_times": {"this_property": ["r²SCAN relaxation in a fixed cell, 5 runs (20 atoms, 338 k-points, spin-polarised): from 46 s (2 steps) to 2.5 min (6 steps) on 16 vCPUs (Intel Xeon), summing to 7.2 min."]}}